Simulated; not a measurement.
{"formula": "RbHfF5", "space_group": "Cmce", "property": "point defect", "of": {"defect": "interstitial F"}, "method": {"name": "HSE06 supercell at one k-point, with the atoms held where r²SCAN left them after a search in PBEsol, and corrected for its size", "program": "VASP 6.6.1, with our DFT code for the band gap and the permittivities, and pydefect 0.10.1 for the correction"}, "notes": ["Charges from +1 to −1 were calculated, in a supercell of 84 atoms whose images lie 11.1 Å apart. There, at one mean-value k-point, away from Γ, VASP relaxed nine defect structures with PBEsol, and then, with r²SCAN, the best at each charge that the defect held. A relaxation stops, often at its first step in the second functional, once it is predicted to gain under 4 meV more in the first or 8 meV in the second, and that gain is counted. One that runs out of steps may have up to 50 meV left. The size correction (after Kumagai and Oba) uses a static permittivity of 6.3 to 9.2 by axis.", "Each charge's spin was chosen at a k-point that splits degenerate levels, and in PBEsol unless another came close there, so a higher one may be the true one. Only its likeliest places were calculated, so a lower one may have been missed. Only the nearest neighbours are listed, so longer bonds may be left out.", "The remaining notes are on the crystal's structure and ground state.", "The gap of a halide in r²SCAN is typically 25 to 35% too narrow, by our tests."], "caution": "Some of these results are doubtful; see the notes after them.", "values": {"host_band_gap_eV": 9.11, "stable_charges": [1, 0, -1], "transition_levels": [{"charges": "+1/0", "above_valence_band_eV": 0.87, "below_conduction_band_eV": 8.25}, {"charges": "0/-1", "above_valence_band_eV": 2.6, "below_conduction_band_eV": 6.51}]}, "structure": {"cell": {"a": 13.326, "b": 7.921, "c": 7.917}, "sites": [["Rb", "8d", 0.2033, 0, 0], ["Hf", "8f", 0, 0.1621, 0.3385], ["F", "8d", 0.4121, 0, 0], ["F", "8f", 0, 0.063, 0.7907], ["F", "8f", 0, 0.2096, 0.0643], ["F", "16g", 0.1443, 0.2142, 0.2895]], "relaxed_in": "r²SCAN", "starting_structure": "a measured one from the Crystallography Open Database"}, "ground_state": {"method": "r²SCAN", "program": "our DFT code", "energy_above_hull_meV_per_atom": 0, "magnetic_order": "none"}, "notes_on_the_results": {"notes": ["VASP then ran HSE06 on three of the defect's structures and on the perfect cell, with the atoms held. Those are the states that were stable in r²SCAN or might become so, and the hybrid hasn't tested any other charge. The valence-band top is the perfect cell's highest level, moved by r²SCAN's step from its k-point to the true top, and the gap of 9.1 eV is HSE06's by our DFT code. These values leave out spin–orbit coupling, which narrows the ground state's gap by 0.03 eV.", "As the Fermi level rises through the gap, the defect's charge goes from +1 to 0, then −1. (+1/0) lies 0.87 eV above the valence-band top and 8.25 eV below the conduction-band bottom. (0/−1) lies 2.60 eV above the valence-band top and 6.51 eV below the conduction-band bottom.", "Counting from the valence-band top, the study from r²SCAN's energies, in the same gap, has (+1/0) at 1.12 eV; (0/−1) at 2.72 eV.", "At a charge of −1, it has 1 Hf at 2.01 Å, 2 F at 2.33 to 2.41 Å and 1 Rb at 2.55 Å, and one F atom has moved 1.1 Å away from it. At a charge of 0, with one unpaired electron and 95% of the atoms' spin on two F, it has 1 F at 1.91 Å and 1 Hf at 2.25 Å. At a charge of +1, it has 2 F at 1.63 to 1.79 Å, and one F atom has moved 0.9 Å off its site.", "At a charge of +1, HSE06 leaves a force of 1.7 eV/Å, net of any in the perfect cell, on an atom, so that state might gain up to some tenths of an eV by relaxing.", "In the study in r²SCAN, the last hole at a charge of +1 is bound hardly more deeply, if at all, than one that traps itself in the perfect crystal, which gains 2.23 eV with its self-interaction avoided. So it may belong or pass to the host, and that charge may not be stable. HSE06 often makes so wide a gap too narrow, by a few tenths of an eV or, in the widest, by over 2 eV, so levels may lie further from one edge or both than is given, and one just inside the true gap may be missed.", "The remaining notes are on the crystal's structure and ground state.", "The crystal's relaxation began in space group P2_1/c with 28 atoms in the primitive cell, and ended within 0.03 Å of the higher symmetry of space group Cmce."], "on_the_method": {"known_error": "This sort of defect wasn't checked systematically, but donors' levels deeper than 0.1 eV were 0.3 eV from measured ones on average, and anion vacancies' 0.5 eV."}}, "run_times": {"this_property": ["Our DFT code, r²SCAN single point (28 atoms, 3×3×3 k-mesh): 22 s on 4 vCPUs (Intel Xeon).", "Our DFT code, r²SCAN single point (28 atoms, 90 k-points): 8 s on 16 vCPUs (AMD EPYC).", "Our DFT code, HSE06 single point with band energies (28 atoms, 20 k-points, bands at 3 k-points): 3.7 min on 16 vCPUs (AMD EPYC).", "Our DFT code, r²SCAN single point with band energies (28 atoms, 48 k-points, bands at 4 k-points): 14 s on 16 vCPUs (Intel Xeon).", "Our DFT code, r²SCAN DFPT Γ-point phonons, permittivity and Born charges with their ground state (28 atoms, 3×3×3 k-mesh, further k-points of its own for the field's response): 77 s on 16 vCPUs (AMD EPYC).", "pydefect, finite-size charge corrections, 11 runs: 2 to 4 s each on 4 vCPUs (AMD EPYC), summing to 34 s.", "Its runs, timed or not, include those on the perfect crystal, and the semilocal search for the defect's structures."]}}